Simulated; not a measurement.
{"formula": "Y6Se3S2", "space_group": "R-3m", "property": "Bader charges", "method": {"name": "r²SCAN+rVV10, with Bader's analysis of the density", "program": "our DFT code", "known_error": "In our tests on over 100 crystals, our DFT code's and VASP's mean charges of an element differed by 0.01 e in the median, and by about 0.3 e at most, in perchlorates, where our DFT code's match a calculation with all the electrons."}, "notes": ["Sites are numbered by element in the order of the structure's list, and are given only where an element's atoms differ by 0.05 e or more.", "A Bader charge is not an oxidation state: in a salt it's usually smaller, and in an alloy it also counts how the atoms share the space.", "Our own script averages the atoms' charges, and gives any maximum of the density on a bond between two like atoms of a non-metal or metalloid to those atoms.", "Electrons between the atoms, as in an electride, count as an atom's unless the density has a maximum there."], "caution": "The crystal's structure or ground state is in some doubt; see the notes after the results.", "structure": {"cell": {"a": 3.945, "c": 58.487}, "sites": [["Y", "6c", 0, 0, 0.0896], ["Y", "6c", 0, 0, 0.1915], ["Y", "6c", 0, 0, 0.3617], ["Se", "3a", 0, 0, 0], ["Se", "6c", 0, 0, 0.2745], ["S", "6c", 0, 0, 0.4484]], "relaxed_in": "r²SCAN+rVV10", "starting_structure": "a calculated one from the Alexandria database"}, "values": {"mean_charges_e": {"Y": 1.42, "Se": -1.63, "S": -1.8}, "charges_of_unlike_sites_e": {"Y1": 1.73, "Y2": 0.85, "Y3": 1.67, "Se1": -1.74, "Se2": -1.58}, "mean_basin_volumes_Å3": {"Y": 19.4, "Se": 30.7, "S": 27.3}}, "ground_state": {"method": "r²SCAN+rVV10", "program": "our DFT code", "energy_above_hull_meV_per_atom": 14, "magnetic_order": "none"}, "notes_on_the_results": {"notes": ["The remaining notes are on the crystal's structure and ground state.", "Another structure of this formula, one built by analogy with a form of Y₆C₃S₂, in space group C2/m, lies 7 meV per atom below the crystal."]}, "run_times": {"this_property": ["Our DFT code, r²SCAN+rVV10 single point with Bader charges (11 atoms, 338 k-points): 9 s on 16 vCPUs (AMD EPYC)."]}}